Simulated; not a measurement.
{"step": "SiH3F* → SiH2F* + H*", "face": "δ-Ni₂Si(100)", "about": "Part of a network of reactions for the thermal atomic layer deposition of Ni2Si on itself. The slab was cut from the crystal at rev-vdW-DF2's lattice (a = 5.016, b = 3.715, c = 7.040 Å), and is 6.9 Å thick, with its lowest 44% of atoms held and Ni outermost. In rev-vdW-DF2 it had the lowest surface energy, by only 1 to 3%, of 57 endings of 9 low-index faces that aren't polar, each in its smallest cell, at chemical potentials midway between those of the film's equilibria with its two neighbouring solids. In rev-vdW-DF2's tests of this slab with Cl, CO and an adatom, a finer k-mesh than the energies' moved an energy of adsorption by up to 0.007 eV (0.5%), a wider cell (where the site was the same) by 0.009 eV (0.7%), and more held layers by 0.07 eV (5.0%), where the percentages are of those energies' mean size. The film is taken to be this form of the crystal, though it may grow in another, or be amorphous.", "method": "Plane-wave PAW DFT in our DFT code. rev-vdW-DF2 made the structures and vibrations, from starts that learned potentials proposed, and r²SCAN+rVV10, optB88-vdW and RPBE are single points on those structures. optB88-vdW is close kin to rev-vdW-DF2, so their agreement shows little, and RPBE has no dispersion, so it binds large fragments too weakly. A star marks what is adsorbed. Each fragment is alone in its cell on a clean face, where a film that grows is crowded and rough. Energies are electronic, with no zero-point energy unless they say so. The slab is Ni48Si24, with its lowest 32 atoms held, in a cell of 1.05 nm² by 22.5 Å, with a dipole correction. Its k-mesh is 2×2 shifted for structures and 3×3 for energies, which are extrapolated from a Gaussian smearing of 0.2 eV. Each energy had a search for lower electronic states. rev-vdW-DF2's also tested for a magnet, and the other methods have spin only where it found one. Wavenumbers are with the slab held still, so by the reduced mass the stretch of a bond to one of its atoms is too low, by up to about half where that atom is much the lighter. Reactants and products are each at their lowest found, and apart, from runs that aren't among those timed here. For a metal complex that any cycle doses, a whole silane, H2, O2, O3 and N2O, that is only among the forms in which it lands from the gas. Free molecules and solids were relaxed in rev-vdW-DF2 too, in cells and meshes of their own, and each method has one cutoff for them and the slab. Atoms count as bonded within 1.22 times the sum of their covalent radii plus 0.1 Å, and hollows of different stacking aren't told apart.", "search": "The learned potential PET-MAD began 18 scans and 40 guesses with the bonds half made, and refined the lowest, which it also tried at 24 other places. Another learned potential climbed from 32 copies of the lowest tops. DFT tried 4 of the lowest paths, and a lower one may exist. Moves between sites and conformers are taken to be faster than the step. One calculator jumped between all these structures, which is the likely cause of any warning on its trajectory's energy.", "known_errors": ["Against 15 barriers of small molecules on Ru, Rh, Ir and NiAl, derived from measurements (three are those of functionals that match molecular beams, one of them RPBE), the mean absolute error was 0.41 eV (46% of the mean size) in rev-vdW-DF2, 0.50 (55%) in r²SCAN+rVV10, 0.35 (39%) in optB88-vdW and 0.16 (18%) in RPBE. On average rev-vdW-DF2 put the 7 from the gas 0.56 eV (77%) too low, the 5 splittings on the surface 0.29 eV (31%) too low and the 3 recombinations 0.28 eV (22%) too high. In rev-vdW-DF2, 29 differences between them of over 0.2 eV (0.87 on average) were 58% off, and 86% had the right sign. So rev-vdW-DF2 missed our pass mark (0.2 eV and 25%, with differences under 50% off and 85% right in sign). RPBE met it. Trends between faces are barely tested. No measured case had a halogen, a precursor or a large ligand, or was on Mo or a silicide.", "A random 162 steps were searched again on PET-MAD alone, about three times as hard and from another seed. In rev-vdW-DF2 its top was over 0.1 eV lower (about 14% of a typical barrier) in 24, and that much higher in 11. Only 10 of the lower ones were converged saddles that lead to the products, and those were at most 0.5 eV lower.", "As a test of the program alone, VASP made r²SCAN+rVV10 single points on the same structures for 1099 steps of smaller fragments without spin. Its barriers differed from our DFT code's by a mean 0.004 eV (0.6% of their mean size), and by at most 0.03."], "outcome": "The top is a saddle that was converged on DFT's forces, with a negative curvature along its mode. DFT relaxations from its two sides gave the structures before and after it. Those could stop at 0.05 eV/Å, so either may be a shelf and no true minimum.", "top_above_the_reactants_eV": {"rev-vdW-DF2": 0.2, "r²SCAN+rVV10": 0.23, "optB88-vdW": 0.22, "RPBE": 0.2, "range": "0.03 eV, 14% of their mean size (0.03 eV without RPBE)"}, "top_above_the_free_molecule_eV": {"rev-vdW-DF2": -1.6, "r²SCAN+rVV10": -1.9, "optB88-vdW": -1.42, "RPBE": -0.98, "range": "0.92 eV, 62% of their mean size (0.48 eV without RPBE)", "signs": "agree"}, "reaction_energy_eV": {"rev-vdW-DF2": -0.37, "r²SCAN+rVV10": -0.48, "optB88-vdW": -0.23, "RPBE": -0.31, "range": "0.25 eV, 72% of their mean size (0.25 eV without RPBE)", "signs": "agree"}, "rates": {"about": "By transition-state theory, at kT/h over the highest in free energy of the top and the two sides, with no tunnelling, diffusion or count of equivalent paths. Where two fragments meet, a constant is per site, and is to be multiplied by both coverages. The adsorbate's atoms vibrate harmonically on a rigid slab, with imaginary modes and those under 50 cm⁻¹ raised to that, which understates the entropy of what is loosely bound.", "°C": [200, 300, 400], "forward": {"rev-vdW-DF2_zero_point_change_to_the_top_eV": -0.05, "rev-vdW-DF2_prefactor_over_the_top_at_300_°C_per_s": "1.1e+13", "log10_rate_constant_per_s": {"rev-vdW-DF2": [11.4, 11.8, 12.0], "r²SCAN+rVV10": [11.1, 11.5, 11.8], "optB88-vdW": [11.2, 11.6, 11.8], "RPBE": [11.4, 11.7, 12.0], "range": [0.3, 0.3, 0.2], "range_without_RPBE": [0.3, 0.3, 0.2]}}, "backward": {"rev-vdW-DF2_zero_point_change_to_the_top_eV": -0.01, "rev-vdW-DF2_prefactor_over_the_top_at_300_°C_per_s": "3.1e+13", "log10_rate_constant_per_s": {"rev-vdW-DF2": [7.5, 8.6, 9.4], "r²SCAN+rVV10": [6.0, 7.4, 8.3], "optB88-vdW": [8.8, 9.7, 10.3], "RPBE": [8.1, 9.1, 9.8], "range": [2.8, 2.3, 2.0], "range_without_RPBE": [2.8, 2.3, 2.0]}}, "from_the_gas": {"about": "Of an ideal gas that is trapped at every collision, and then either leaves or takes this step, on 15 sites a nm².", "collisions_per_site_and_s_at_10_Pa": [11000.0, 10000.0, 9600.0], "log10_chance_per_collision": {"rev-vdW-DF2": [0.0, 0.0, 0.0], "r²SCAN+rVV10": [0.0, 0.0, 0.0], "optB88-vdW": [0.0, 0.0, 0.0], "RPBE": [0.0, 0.0, 0.0], "range": [0.0, 0.0, 0.0], "range_without_RPBE": [0.0, 0.0, 0.0]}}}, "in_rev-vdW-DF2": {"apart": {"SiH3F*": "Si to 2 Ni; H to 1 Ni (×2)", "SiH2F*": "Si to 3 Ni and 1 Si; H to 1 Ni (×2)", "H*": "H to 2 Ni"}, "along_the_path": {"before": {"eV_against_the_top_on_the_structures_mesh": -0.19, "parting_Si2–H3_Å": 1.79, "bonded": "Si to 2 Ni; H to 1 Ni (×2)"}, "top": {"eV_against_the_top_on_the_structures_mesh": 0.0, "parting_Si2–H3_Å": 2.23, "bonded": "Si to 2 Ni; H to 1 Ni (×2)"}, "after": {"eV_against_the_top_on_the_structures_mesh": -0.13, "parting_Si2–H3_Å": 2.68, "bonded": "Si to 2 Ni; H to 2 Ni; H to 1 Ni"}}, "at_the_top": {"bonds_to_the_slab_Å": {"Si2–Ni(s)": [2.28, 2.34], "H3–Ni(s)": [1.51], "H4–Ni(s)": [1.54]}, "own_bonds_Å": {"F1–Si2": 1.62, "Si2–H4": 1.74, "Si2–H5": 1.5}, "bader_charge_e": 0.02, "bader_charges_e": {"F1": -0.86, "Si2": 2.1, "H3": -0.15, "H4": -0.43, "H5": -0.63}, "work_function_eV": {"clean": 4.95, "with_it": 5.34}, "d_band_centre_of_the_bonded_atoms_when_clean_eV": -1.33, "largest_move_of_a_slab_atom_Å": 0.39, "wavenumbers_cm-1": "451i 42 116 164 216 284 402 466 668 778 806 1039 1722 1824 2121", "structure_Å": "F1 0.00 0.00 2.66; Si2 -0.91 -0.89 1.65; H3 -1.55 1.19 1.18; H4 0.27 -2.17 1.58; H5 -1.86 -1.64 2.53; Ni(s) -2.02 0.30 0.06; Ni(s) 0.36 -2.04 0.05"}}, "doubts": ["Some of these results are doubtful; see the notes after them."], "notes_on_the_results": {"doubts": ["On PET-MAD the molecule broke as it landed in 6 of 40 tries, so it probably also has a faster way to split than this one."]}, "run_times": ["a search for a fragment's poses with the learned potential PET-MAD (77 atoms): 349 s on 16 vCPUs (AMD EPYC).", "a search for a step's saddles with the learned potential PET-MAD (77 atoms): 999 s on 16 vCPUs (AMD EPYC).", "rev-vdW-DF2 search for a saddle and its ends in our DFT code, with the learned potential PET-MAD choosing the steps, 2 runs (77 atoms): 257 to 1,834 s each on 16 vCPUs (AMD EPYC, Intel Xeon).", "rev-vdW-DF2 relaxation of a slab in our DFT code (72 atoms): 23 s on 16 vCPUs (AMD EPYC).", "rev-vdW-DF2 single point on a slab in our DFT code, with a search for lower electronic states, 3 runs (72 to 77 atoms): 21 to 219 s each on 16 vCPUs (AMD EPYC).", "r²SCAN+rVV10 single point on a slab in our DFT code, with a search for lower electronic states, 2 runs (72 to 77 atoms): 89 to 445 s each on 16 vCPUs (AMD EPYC, Intel Xeon).", "optB88-vdW single point on a slab in our DFT code, with a search for lower electronic states, 2 runs (72 to 77 atoms): 32 to 87 s each on 16 vCPUs (AMD EPYC).", "RPBE single point on a slab in our DFT code, with a search for lower electronic states, 2 runs (72 to 77 atoms): 26 to 28 s each on 16 vCPUs (AMD EPYC).", "searches for saddles and their ends with a learned potential, and not DFT (77 atoms): 7 s on one shared H100.", "rev-vdW-DF2 force constants of an adsorbate by finite differences in our DFT code (77 atoms): 553 s on 16 vCPUs (Intel Xeon)."]}